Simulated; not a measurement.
{"formula": "Y2Ni4AsP3", "space_group": "P-4m2", "property": "optical response and colour of a metal", "method": {"name": "r²SCAN", "program": "dft", "known_error": "In our tests on 21 metals, its reflectance near 633 nm missed the measured one by 4 percentage points in the median, but by 19 to 28 in copper, TiN and AuAl₂, and in an earlier test by 38 in VN."}, "notes": ["The spectrum is that of independent particles, without local fields or spin–orbit coupling. The free electrons' damping isn't calculated, but taken as 0.1 eV. The transitions between bands are smeared by 0.1 eV, and their lifetimes, which would smooth peaks and dips, are left out.", "A reflectance is a flat surface's at normal incidence, and the colour is that of its mirror reflection in daylight. They and ε are means over polarisations. The film is free-standing and has that mean ε, and the sunlight is AM1.5G. The sphere is far smaller than the wavelength, and a value for a range is a mean over photon energy.", "The lowest plasmon is taken as the first energy at which ε₁ rises through zero with an ε₂ under 2, or under 5 if that zero is sharp. The strongest peak of energy loss can lie far higher. Over 8 eV ε₁ often grazes zero, so the plasmon can be many eV wide, and another zero could have counted. Its energy hasn't been tested against measurement."], "structure": {"cell": {"a": 3.997, "c": 9.129}, "sites": [["Y", "2g", 0, 0.5, 0.2456], ["Ni", "1a", 0, 0, 0], ["Ni", "1b", 0.5, 0.5, 0], ["Ni", "2g", 0, 0.5, 0.6255], ["As", "1c", 0.5, 0.5, 0.5], ["P", "1d", 0, 0, 0.5], ["P", "2g", 0, 0.5, 0.8717]], "relaxed_in": "r²SCAN", "starting_structure": "a calculated one from the Alexandria database"}, "values": {"unscreened_plasma_energy_of_free_electrons_eV": 3.97, "least_unscreened_plasma_energy_over_polarisations_eV": 3.26, "polarisation_of_plasmon_and_onset": "across c", "lowest_plasmon_eV": 18.55, "interband_onset_eV": null, "reflectance_percent": {"450 nm": 47, "550 nm": 48, "633 nm": 47, "650 nm": 47}, "permittivity_at_633_nm": {"ε1": 3.2, "ε2": 16}, "interband_ε2": {"0.5 eV": 60, "0.75 eV": 53, "1 eV": 35, "1.25 eV": 18, "1.5 eV": 17, "2 eV": 16, "3 eV": 13, "5 eV": 9.9}, "colour_CIELAB": {"L*": 75, "a*": -2, "b*": 0, "C*": 2}, "sunlight_absorbed_by_an_opaque_piece_percent": 45, "daylight_through_a_10_nm_film_percent": 27, "width_of_hyperbolic_range_eV": 0.0, "absorption_of_a_small_sphere_in_water_um2_per_um3": {"400 to 700 nm": 16, "700 to 1350 nm": 7.2}, "mean_interband_ε2_from_800_to_2500_nm": 35}, "ground_state": {"method": "r²SCAN", "program": "dft", "energy_above_hull_meV_per_atom": 79, "magnetic_order": "none"}, "notes_on_the_results": {"notes": ["The free electrons' plasma energy is 3.97 eV (4.3 across c and 3.3 along c). The plasmon is given for light polarised across c, where the crystal conducts best. That polarisation's ε₁ first rises through zero at 1.64 eV, but with an ε₂ of 17 that is too damped to count as a plasmon. The lowest zero that is sharp, or has little loss, is the plasmon at 18.55 eV.", "Up to 8 eV, the mean ε₂ of the transitions between bands has local peaks of 12 at 4.7 eV and 9.0 at 7.2 eV. For light polarised across c, the ε₂ of the transitions between bands is already over 1 at 0.3 eV, the lowest energy that is looked at, so no onset is given. A clear window, in which it stays under 1 just above the plasmon, is looked for only where the plasmon lies under 5 eV.", "At 633 nm, depending on the polarisation, it reflects 49% across c and 42% along c, a contrast of 7 points.", "The absorption of a small sphere of it in water has no strong, clear peak between 0.5 and 5 eV, but rises to 47 μm² per μm³ by 5 eV. The sphere's plasmon needs ε₁ near −3.5 and a small ε₂.", "From 2.36 eV to 3.55 eV, ε₁ is negative for one polarisation and positive for another, and that is the widest of several such stretches. But to count as hyperbolic it has to be larger in size than ε₂ in both, and no such range is 0.05 eV wide. Within that stretch it comes nearest at 3.13 eV, where ε is −2.1 + 11i across c and 2.4 + 13i along c."]}, "run_times": {"this_property": ["r²SCAN single point with independent-particle optics (10 atoms, 384 k-points, 192-point k-mesh for the optics, 139 bands, k·p interpolation between the k-points): 95 s on 4 vCPUs (AMD EPYC)."]}}